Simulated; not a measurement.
{"formula": "LuPt3", "space_group": "Pm-3m", "property": "formation and cohesive energy", "units": {"formation energy": "eV per atom", "cohesive energy": "eV per atom"}, "notes": ["The measured volume is a single paper's, mostly at room temperature, and other papers' can differ from it by 1 or 2%.", "These energies are for 0 K, without zero-point motion, and without spin–orbit coupling unless their method names it.", "The starting structure is a measured one from the Crystallography Open Database, with 4 atoms in the primitive cell.", "Each ground state has the lowest of a few collinear magnetic orders, which needn't be the real crystal's.", "A method without structure_from relaxed the crystal itself. Its time sums all of its runs on this crystal, with any search of magnetic orders. A method with structure_from starts from that ground state, whose runs its time leaves out, and so does one with relaxed_again_from, which then relaxes the crystal by its own method. Runs on elements and free atoms, which many crystals share, are mostly left out too. Machines differ, so like runs' times can differ severalfold. K-points are counted before symmetry."], "calculated": {"learned potentials": [{"method": "MACE-MPA-0 (a learned potential that was trained on PBE), at its own relaxed structure and not DFT's", "program": "UPET 0.3.1; MACE 0.3.16; ASE 3.30", "values": {"formation energy": -1.098}, "vCPU_hours": 0.24, "longest_run": "The learned potentials MACE-MPA-0, PET-MAD, PET-OMat and PET-OMATPES, relaxation in each (16 atoms): 33 s on 4 vCPUs (AMD EPYC)", "time_is_shared_with": ["PET-MAD", "PET-OMATPES", "PET-OMat"]}, {"method": "PET-MAD (a learned potential that was trained on r²SCAN), at its own relaxed structure and not DFT's", "program": "UPET 0.3.1; MACE 0.3.16; ASE 3.30", "values": {"formation energy": -1.134}, "vCPU_hours": 0.24, "longest_run": "The learned potentials MACE-MPA-0, PET-MAD, PET-OMat and PET-OMATPES, relaxation in each (16 atoms): 33 s on 4 vCPUs (AMD EPYC)", "time_is_shared_with": ["PET-OMATPES", "PET-OMat", "MACE-MPA-0"]}, {"method": "PET-OMat (a learned potential that was trained on PBE), at its own relaxed structure and not DFT's", "program": "UPET 0.3.1; MACE 0.3.16; ASE 3.30", "values": {"formation energy": -1.092}, "vCPU_hours": 0.24, "longest_run": "The learned potentials MACE-MPA-0, PET-MAD, PET-OMat and PET-OMATPES, relaxation in each (16 atoms): 33 s on 4 vCPUs (AMD EPYC)", "time_is_shared_with": ["PET-MAD", "PET-OMATPES", "MACE-MPA-0"]}, {"method": "PET-OMATPES (a learned potential that was trained on r²SCAN), at its own relaxed structure and not DFT's", "program": "UPET 0.3.1; MACE 0.3.16; ASE 3.30", "values": {"formation energy": -1.182}, "vCPU_hours": 0.24, "longest_run": "The learned potentials MACE-MPA-0, PET-MAD, PET-OMat and PET-OMATPES, relaxation in each (16 atoms): 33 s on 4 vCPUs (AMD EPYC)", "time_is_shared_with": ["PET-MAD", "PET-OMat", "MACE-MPA-0"]}], "the local density approximation": [{"method": "LDA", "program": "our DFT code", "notes": ["Its PAW files were made for PBE, and in tests two programs' LDA formation energies typically differed by 0.01 eV per atom, and by 0.02 in oxides."], "values": {"formation energy": -1.078}, "volume_above_measured_percent": -2.6, "magnetic_order": "none", "vCPU_hours": 0.036, "longest_run": "Our DFT code, LDA relaxation (4 atoms, 3,456 k-points, 5 steps): 8 s on 4 vCPUs (AMD EPYC)"}], "GGAs": [{"method": "AM05", "program": "VASP 6.6.1", "values": {"formation energy": -1.015}, "volume_above_measured_percent": -0.5, "magnetic_order": "none"}, {"method": "BLYP", "program": "our DFT code", "values": {"formation energy": -1.085}, "volume_above_measured_percent": 10.6, "magnetic_order": "none", "vCPU_hours": 0.039, "longest_run": "Our DFT code, BLYP relaxation (4 atoms, 2,916 k-points, 5 steps): 8 s on 4 vCPUs (AMD EPYC)"}, {"method": "PBE", "program": "VASP 6.6.1", "values": {"formation energy": -1.019}, "volume_above_measured_percent": 4.5, "magnetic_order": "none"}, {"method": "PBE", "program": "our DFT code", "values": {"formation energy": -1.025}, "volume_above_measured_percent": 4.3, "magnetic_order": "none", "vCPU_hours": 0.04, "longest_run": "Our DFT code, PBE relaxation (4 atoms, 3,456 k-points, 5 steps): 9 s on 4 vCPUs (AMD EPYC)"}, {"method": "PBEsol", "program": "our DFT code", "values": {"formation energy": -1.041}, "volume_above_measured_percent": -0.2, "magnetic_order": "none", "vCPU_hours": 0.051, "longest_run": "Our DFT code, PBEsol relaxation (4 atoms, 3,456 k-points, 5 steps): 12 s on 4 vCPUs (Intel Xeon)"}, {"method": "PBEsol", "program": "VASP 6.6.1", "values": {"formation energy": -1.034}, "volume_above_measured_percent": 0.0, "magnetic_order": "none"}, {"method": "revPBE", "program": "our DFT code", "values": {"formation energy": -1.01}, "volume_above_measured_percent": 6.0, "magnetic_order": "none", "vCPU_hours": 0.038, "longest_run": "Our DFT code, revPBE relaxation (4 atoms, 3,456 k-points, 5 steps): 9 s on 4 vCPUs (AMD EPYC)"}, {"method": "RPBE", "program": "our DFT code", "values": {"formation energy": -1.005}, "volume_above_measured_percent": 6.7, "magnetic_order": "none", "vCPU_hours": 0.04, "longest_run": "Our DFT code, RPBE relaxation (4 atoms, 3,456 k-points, 4 steps): 8 s on 4 vCPUs (AMD EPYC)"}], "GGAs with dispersion forces": [{"method": "BEEF-vdW", "program": "VASP 6.6.1", "notes": ["Its formation energy is from hcp Lu (space group P6_3/mmc) and fcc Pt (space group Fm-3m, ferromagnetic in BEEF-vdW, unlike the real metal)."], "values": {"formation energy": -1.023}, "volume_above_measured_percent": 6.5, "magnetic_order": "none"}, {"method": "optB86b-vdW", "program": "VASP 6.6.1", "values": {"formation energy": -1.061}, "volume_above_measured_percent": 2.0, "magnetic_order": "none"}, {"method": "optB88-vdW", "program": "VASP 6.6.1", "values": {"formation energy": -1.085}, "volume_above_measured_percent": 4.4, "magnetic_order": "none"}, {"method": "PBE+D3", "program": "our DFT code", "values": {"formation energy": -1.043}, "volume_above_measured_percent": 0.7, "magnetic_order": "none", "vCPU_hours": 0.072, "longest_run": "Our DFT code, PBE+D3 relaxation (4 atoms, 3,456 k-points, 5 steps): 30 s on 4 vCPUs (Intel Xeon)"}, {"method": "rev-vdW-DF2", "program": "VASP 6.6.1", "values": {"formation energy": -1.054}, "volume_above_measured_percent": 2.4, "magnetic_order": "none"}, {"method": "revPBE+D3", "program": "our DFT code", "values": {"formation energy": -1.036}, "volume_above_measured_percent": -0.9, "magnetic_order": "none", "vCPU_hours": 0.041, "longest_run": "Our DFT code, revPBE+D3 single point with band energies (4 atoms, 686 k-points, bands at 140 k-points): 9 s on 4 vCPUs (Intel Xeon)"}, {"method": "rVV10", "program": "VASP 6.6.1", "values": {"formation energy": -1.037}, "volume_above_measured_percent": 7.6, "magnetic_order": "none"}, {"method": "vdW-DF-cx", "program": "VASP 6.6.1", "values": {"formation energy": -1.057}, "volume_above_measured_percent": 0.5, "magnetic_order": "none"}, {"method": "vdW-DF2", "program": "VASP 6.6.1", "values": {"formation energy": -1.071}, "volume_above_measured_percent": 15.1, "magnetic_order": "none"}, {"method": "vdW-DF3-opt2", "program": "VASP 6.6.1", "values": {"formation energy": -1.055}, "volume_above_measured_percent": 2.0, "magnetic_order": "none"}, {"method": "BEEF-vdW, with its ensemble's spread", "program": "VASP 6.6.1", "relaxed_again_from": "r²SCAN", "uncertainty_of_the_calculation": {"formation energy": 0.08}, "values": {"formation energy": -1.023}}], "meta-GGAs": [{"method": "LAK", "program": "VASP 6.6.1", "notes": ["Its formation energy is from hcp Lu (space group P6_3/mmc, ferromagnetic in LAK, unlike the real metal) and fcc Pt (space group Fm-3m, ferromagnetic in LAK, unlike the real metal)."], "values": {"formation energy": -1.062}, "volume_above_measured_percent": 6.7, "magnetic_order": "none"}, {"method": "MS2", "program": "VASP 6.6.1", "values": {"formation energy": -1.024}, "volume_above_measured_percent": -0.5, "magnetic_order": "none"}, {"method": "OFR2", "program": "VASP 6.6.1", "notes": ["In our tests this functional took one or more elements, which it isn't run on, to energies that seem too low by over 0.1 eV per atom. A compound could do the same."], "values": {"formation energy": -1.075}, "volume_above_measured_percent": 0.4, "magnetic_order": "none"}, {"method": "r²SCAN", "program": "our DFT code", "notes": ["Its formation energy is from hcp Lu (space group P6_3/mmc, ferromagnetic in r²SCAN, unlike the real metal; the moments lower it by about 25 meV per atom) and fcc Pt (space group Fm-3m)."], "values": {"formation energy": -1.12, "cohesive energy": 6.46}, "volume_above_measured_percent": 1.9, "magnetic_order": "none", "vCPU_hours": 0.067, "longest_run": "Our DFT code, r²SCAN relaxation (4 atoms, 9×9×9 k-mesh, 5 steps): 15 s on 4 vCPUs (Intel Xeon)"}, {"method": "r²SCAN", "program": "VASP 6.6.1", "notes": ["Its formation energy is from hcp Lu (space group P6_3/mmc, ferromagnetic in r²SCAN, unlike the real metal; the moments lower it by about 25 meV per atom) and fcc Pt (space group Fm-3m)."], "values": {"formation energy": -1.109, "cohesive energy": 6.43}, "volume_above_measured_percent": 2.2, "magnetic_order": "none"}, {"method": "r²SCAN", "program": "ABINIT 10.8.3", "values": {"formation energy": -1.083}, "volume_above_measured_percent": 3.1, "magnetic_order": "none"}, {"method": "r²SCAN+D3", "program": "our DFT code", "notes": ["Its formation energy is from hcp Lu (space group P6_3/mmc, ferromagnetic in r²SCAN+D3, unlike the real metal; the moments lower it by about 25 meV per atom) and fcc Pt (space group Fm-3m)."], "values": {"formation energy": -1.131}, "volume_above_measured_percent": 0.3, "magnetic_order": "none", "vCPU_hours": 0.058, "longest_run": "Our DFT code, r²SCAN+D3 relaxation (4 atoms, 3,456 k-points, 5 steps): 18 s on 4 vCPUs (Intel Xeon)"}, {"method": "r²SCAN+D4", "program": "our DFT code", "notes": ["Its formation energy is from hcp Lu (space group P6_3/mmc, ferromagnetic in r²SCAN+D4, unlike the real metal; the moments lower it by about 25 meV per atom) and fcc Pt (space group Fm-3m)."], "values": {"formation energy": -1.121}, "volume_above_measured_percent": 1.0, "magnetic_order": "none", "vCPU_hours": 0.052, "longest_run": "Our DFT code, r²SCAN+D4 relaxation (4 atoms, 3,456 k-points, 5 steps): 13 s on 4 vCPUs (AMD EPYC)"}, {"method": "r²SCAN+rVV10", "program": "our DFT code", "notes": ["Its formation energy is from hcp Lu (space group P6_3/mmc, ferromagnetic in r²SCAN+rVV10, unlike the real metal; the moments lower it by about 25 meV per atom) and fcc Pt (space group Fm-3m)."], "values": {"formation energy": -1.125, "cohesive energy": 6.86}, "volume_above_measured_percent": 0.5, "magnetic_order": "none", "vCPU_hours": 0.076, "longest_run": "Our DFT code, r²SCAN+rVV10 single point with band energies (4 atoms, 686 k-points, bands at 140 k-points): 10 s on 4 vCPUs (Intel Xeon)"}, {"method": "SCAN", "program": "VASP 6.6.1", "notes": ["Its formation energy is from hcp Lu (space group P6_3/mmc, ferromagnetic in SCAN, unlike the real metal) and fcc Pt (space group Fm-3m, ferromagnetic in SCAN, unlike the real metal)."], "values": {"formation energy": -1.194}, "volume_above_measured_percent": -0.7, "magnetic_order": "none"}, {"method": "r²SCAN+rVV10, corrected for spin–orbit coupling", "program": "our DFT code", "structure_from": "r²SCAN+rVV10", "spin_orbit_shift_from": {"formation energy": "r²SCAN+rVV10+SOC in our DFT code"}, "notes": ["Its formation energy is from hcp Lu (space group P6_3/mmc, ferromagnetic in r²SCAN+rVV10, unlike the real metal; the moments lower it by about 25 meV per atom) and fcc Pt (space group Fm-3m)."], "values": {"formation energy": -1.091}, "vCPU_hours": 0.027, "longest_run": "Our DFT code, r²SCAN+rVV10+SOC single point with density of states (4 atoms, 2,000 k-points): 6 s on 16 vCPUs (AMD EPYC)"}, {"method": "r²SCAN, corrected for spin–orbit coupling", "program": "our DFT code", "structure_from": "r²SCAN", "spin_orbit_shift_from": {"formation energy": "r²SCAN+SOC in our DFT code"}, "notes": ["Its formation energy is from hcp Lu (space group P6_3/mmc, ferromagnetic in r²SCAN, unlike the real metal; the moments lower it by about 25 meV per atom) and fcc Pt (space group Fm-3m)."], "values": {"formation energy": -1.085}, "vCPU_hours": 0.022, "longest_run": "Our DFT code, r²SCAN+SOC single point with density of states (4 atoms, 2,048 k-points): 5 s on 16 vCPUs (AMD EPYC)"}], "hybrid functionals": [{"method": "B3LYP", "program": "our DFT code", "values": {"formation energy": -1.21}, "volume_above_measured_percent": 7.4, "magnetic_order": "none", "vCPU_hours": 3.3, "longest_run": "Our DFT code, B3LYP relaxation (4 atoms, 500 k-points, spin-polarised, 6 steps): 4.3 min on 16 vCPUs (AMD EPYC)", "notes_on_the_results": {"notes": ["Its formation energy is from hcp Lu (space group P6_3/mmc, ferromagnetic in the lowest state that our search found in B3LYP, unlike the real metal) and fcc Pt (space group Fm-3m, ferromagnetic in the lowest state that our search found in B3LYP, unlike the real metal)."]}}, {"method": "HSE06", "program": "our DFT code", "notes": ["Its formation energy is from hcp Lu (space group P6_3/mmc, ferromagnetic in the lowest state that our search found in HSE06, unlike the real metal; the moments lower it by about 45 meV per atom) and fcc Pt (space group Fm-3m, ferromagnetic in the lowest state that our search found in HSE06, unlike the real metal; the moments lower it by about 40 meV per atom)."], "values": {"formation energy": -1.145}, "volume_above_measured_percent": 1.8, "magnetic_order": "ferromagnetic", "vCPU_hours": 2.6, "longest_run": "Our DFT code, HSE06 relaxation (4 atoms, 500 k-points, spin-polarised, 4 steps): 3.5 min on 16 vCPUs (AMD EPYC)"}, {"method": "HSE06", "program": "VASP 6.6.1", "notes": ["Its formation energy is from hcp Lu (space group P6_3/mmc, ferromagnetic in the lowest state that our search found in HSE06, unlike the real metal; the moments lower it by about 45 meV per atom) and fcc Pt (space group Fm-3m, ferromagnetic in the lowest state that our search found in HSE06, unlike the real metal; the moments lower it by about 40 meV per atom)."], "values": {"formation energy": -1.155}, "volume_above_measured_percent": 2.3, "magnetic_order": "ferromagnetic, too faint to trust"}, {"method": "HSE06+D3", "program": "our DFT code", "values": {"formation energy": -1.199}, "volume_above_measured_percent": -2.9, "magnetic_order": "ferromagnetic, too faint to trust", "vCPU_hours": 2.7, "longest_run": "Our DFT code, HSE06+D3 relaxation (4 atoms, 500 k-points, 5 steps): 3.5 min on 16 vCPUs (Intel Xeon)", "notes_on_the_results": {"notes": ["Its formation energy is from hcp Lu (space group P6_3/mmc, ferromagnetic in the lowest state that our search found in HSE06+D3, unlike the real metal; the moments lower it by about 45 meV per atom) and fcc Pt (space group Fm-3m, ferromagnetic in the lowest state that our search found in HSE06+D3, unlike the real metal; the moments lower it by about 40 meV per atom)."]}}, {"method": "HSEsol", "program": "our DFT code", "values": {"formation energy": -1.172}, "volume_above_measured_percent": -1.1, "magnetic_order": "ferromagnetic, too faint to trust", "vCPU_hours": 2.8, "longest_run": "Our DFT code, HSEsol relaxation (4 atoms, 500 k-points, spin-polarised, 5 steps): 4.7 min on 16 vCPUs (AMD EPYC)", "notes_on_the_results": {"notes": ["Its formation energy is from hcp Lu (space group P6_3/mmc, ferromagnetic in the lowest state that our search found in HSEsol, unlike the real metal) and fcc Pt (space group Fm-3m, ferromagnetic in the lowest state that our search found in HSEsol, unlike the real metal)."]}}, {"method": "PBE0", "program": "our DFT code", "values": {"formation energy": -1.159}, "volume_above_measured_percent": 1.7, "magnetic_order": "ferromagnetic, too faint to trust", "vCPU_hours": 2.8, "longest_run": "Our DFT code, PBE0 relaxation (4 atoms, 500 k-points, spin-polarised, 4 steps): 3.3 min on 16 vCPUs (AMD EPYC)", "notes_on_the_results": {"notes": ["Its formation energy is from hcp Lu (space group P6_3/mmc, ferromagnetic in the lowest state that our search found in PBE0, unlike the real metal) and fcc Pt (space group Fm-3m, ferromagnetic in the lowest state that our search found in PBE0, unlike the real metal)."]}}, {"method": "r²SCANh", "program": "our DFT code", "values": {"formation energy": -1.168}, "volume_above_measured_percent": 1.2, "magnetic_order": "ferromagnetic, too faint to trust", "vCPU_hours": 2.5, "longest_run": "Our DFT code, r²SCANh relaxation (4 atoms, 500 k-points, spin-polarised, 4 steps): 3.9 min on 16 vCPUs (Intel Xeon)", "notes_on_the_results": {"notes": ["Its formation energy is from hcp Lu (space group P6_3/mmc, ferromagnetic in the lowest state that our search found in r²SCANh, unlike the real metal) and fcc Pt (space group Fm-3m, ferromagnetic in the lowest state that our search found in r²SCANh, unlike the real metal)."]}}, {"method": "HSE06, corrected for spin–orbit coupling", "program": "our DFT code", "structure_from": "HSE06", "spin_orbit_shift_from": {"formation energy": "r²SCAN+SOC in our DFT code"}, "notes": ["Its formation energy is from hcp Lu (space group P6_3/mmc, ferromagnetic in the lowest state that our search found in HSE06, unlike the real metal; the moments lower it by about 45 meV per atom) and fcc Pt (space group Fm-3m, ferromagnetic in the lowest state that our search found in HSE06, unlike the real metal; the moments lower it by about 40 meV per atom)."], "values": {"formation energy": -1.11}, "vCPU_hours": 0.067, "longest_run": "Our DFT code, r²SCAN+SOC single point with density of states (4 atoms, 2,048 k-points): 15 s on 16 vCPUs (Intel Xeon)"}], "the RPA": [{"method": "RPA", "program": "VASP 6.6.1", "structure_from": "r²SCAN", "uncertainty_of_the_calculation": {"formation energy": 0.11, "cohesive energy": 0.23}, "notes": ["The RPA's orbitals, r²SCAN's and not PBEsol's, were chosen here partly because they matched measured energies and volumes slightly better, in tests that may have included this crystal."], "values": {"formation energy": -1.04, "cohesive energy": 6.25}}]}, "without_a_value": [{"methods": ["revTPSS in VASP"], "why": "Our set-up doesn't run it."}, {"methods": ["r²SCAN-L in VASP"], "why": "Our set-up doesn't run it."}, {"methods": ["AFQMC on cohesion, on r²SCAN in our DFT code"], "why": "Our set-up doesn't run it: This set-up of AFQMC has no energy for a free atom of Lu."}, {"methods": ["diffusion Monte Carlo on cohesion, on r²SCAN in our DFT code"], "why": "Our set-up doesn't run it: This tool has no energy for a free atom of Lu."}]}